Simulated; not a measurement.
{"formula": "Ni5Rh6Zn", "space_group": "Immm", "property": "magnetocrystalline anisotropy and orbital moments", "method": {"name": "r²SCAN with spin–orbit coupling, in the projected form, by second variation, summed by tetrahedra, without the spins' canting", "program": "dft", "known_error": "On 20 ferromagnetic metals in our tests, given their measured structures and orders, it had the measured easy direction for 16 and the anisotropy constant within a factor of two for 10, but another order can reverse its sign. r²SCAN has no unique form for spins that can tilt. On 60 random magnets with small cells, in the DFT code but with smearing, older PAW data and coarser k-meshes, the spin–orbit part in its multicollinear form, which we trust less, differed from the projected form's by a median of 21%, and had the other sign for 6."}, "notes": ["The anisotropy field is 2K/M, the magnetic hardness is √(K/μ₀M²), and the bound on the energy product is for a coercivity as large as that field.", "The anisotropy is for 0 K, and includes the dipolar energy. We haven't tested the orbital moments against measurements.", "An element's sites are numbered as they come in the structure.", "The remaining notes are on the crystal's structure and ground state.", "r²SCAN can give a metal moments that are too large, or that the real one lacks, and can choose the wrong order."], "caution": "The crystal's structure or ground state is in some doubt; see the notes after the results.", "structure": {"cell": {"a": 3.733, "b": 7.222, "c": 11.248}, "sites": [["Ni", "2a", 0, 0, 0], ["Ni", "4i", 0, 0, 0.3273], ["Ni", "4j", 0.5, 0, 0.1695], ["Rh", "4h", 0, 0.2555, 0.5], ["Rh", "8l", 0, 0.2481, 0.1672], ["Zn", "2d", 0.5, 0, 0.5]], "relaxed_in": "r²SCAN", "starting_structure": "a calculated one from the Alexandria database"}, "values": {"anisotropy_constant_MJ_per_m3": 3.03, "anisotropy_energy_meV_per_magnetic_atom": 0.26, "easy_axis": "b", "hard_axis": "a", "direction_is_clear_of_the_k_point_error": true, "anisotropy_field_T": 10, "magnetic_hardness_parameter": 2.62, "bound_on_the_energy_product_kJ_per_m3": 111, "spin_magnetisation_T": 0.75, "orbital_moments_μB": {"spins along b": {"Ni1": 0.059, "Ni2": 0.066, "Ni3": 0.079, "Rh1": 0.069, "Rh2": 0.067}, "spins along c": {"Ni1": 0.057, "Ni2": 0.052, "Ni3": 0.056, "Rh1": 0.077, "Rh2": 0.074}}}, "ground_state": {"method": "r²SCAN", "program": "dft", "energy_above_hull_meV_per_atom": 62, "magnetic_order": "ferromagnetic"}, "notes_on_the_results": {"notes": ["Spin–orbit coupling is added to the collinear state by second variation. In r²SCAN the spin moments within atomic spheres are Ni1 1.03, Ni2 0.98, Ni3 1.03, Rh1 0.82, Rh2 0.87 μB. The magnetic atoms are taken to be those of Ni1, Ni2, Ni3, Rh1 and Rh2.", "The easiest direction is b. Spins along c cost 0.261 meV per magnetic atom more, and along a, the hardest, 0.315. The barrier between the first two is K = 3.03 MJ/m³, to within about 0.08 from the k-points and how they are summed.", "In meV per magnetic atom, the energy along c less that along b is made of +0.258 from spin–orbit coupling in second variation with smearing, +0.002 from removing the smearing and +0.000 from the dipolar fields between the atoms (without a sample's shape). Half the change in each element's spin–orbit energy is Ni −0.093, Rh +0.347, Zn +0.001. That splits what two elements cause together equally between them, and would add up to the first part if second order were exact.", "Orbital moments are means over a site's atoms, projected on orthogonalised (Löwdin) atomic orbitals, in second variation, and positive where parallel to the atom's spin.", "The dipolar part is summed over the spin density of the run without spin–orbit coupling. It leaves out each atom's field on itself, taking an atom to be all the points that lie nearest to it.", "In its projected form, r²SCAN sees the spin density only along the direction that is being tested, so a tilt of the spins away from that direction has no exchange field. Symmetry lets the spins cant when they lie along some of these directions. The projected form leaves out the energy of that canting, which can exceed the whole anisotropy, and reverse its sign.", "The finest k-mesh has 3,000 points. The directions' energies are summed on it by tetrahedra, which have no smearing but converge more slowly with the k-mesh. The density, the spin and orbital moments and the elements' shares have a Gaussian smearing of 0.1 eV. The PAW data and the cutoff, of 528 eV, are the defaults of the DFT code.", "The remaining notes are on the crystal's structure and ground state.", "The ground state leaves out spin–orbit coupling, which is strong on Rh, and can change or remove the moments, and with them the order and any gap."]}, "run_times": {"this_property": ["r²SCAN single point (12 atoms, 375 k-points, spin-polarised): 55 s on 8 vCPUs (Intel Xeon).", "NumPy and SciPy, dipolar sum over the spin density: 7 s on 8 vCPUs (Intel Xeon).", "r²SCAN single point with force-theorem magnetic anisotropy, continued from the converged state (12 atoms, 375 k-points, 3,000-point k-mesh for the non-self-consistent bands, spin-polarised): 9.6 min on 8 vCPUs (Intel Xeon).", "Together these used 85 vCPU-minutes."]}}